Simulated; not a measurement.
{"formula": "Hf2InN", "space_group": "R3m", "property": "orbital make-up of the electronic states", "method": {"name": "r²SCAN, with Löwdin's projections of the states", "program": "our DFT code", "known_error": "In our tests on 61 crystals, our DFT code and VASP agreed within 0.05 eV on a centre and 1 point on a share nine times in ten, but another choice of orbitals often changes a share by 10 to 60% of itself, and typically moves a centre by 0.1 eV, or by 0.3 for an early metal's d and 0.7 for a metal's p."}, "notes": ["Our DFT code projects the states on free atoms' orbitals, made orthogonal by Löwdin's method, and our own script averages over energy, so counts and shares are approximate.", "A shell's centre is the mean energy of the middle 80% of its filled states, over all its element's atoms, and its marks are the means around their 10% and 90% points. Its count includes its share of the bonds, so a formally empty shell has one too.", "What a shell has below the lowest energy that is counted, as in the 2s bands of N, O and F, is left out, so its count can be short.", "Energies are from the Fermi level, and states are counted down to −12 eV, or −17 for In 5s. A shell may have gaps between its marks, so its centre is a mean and needn't be a level. Weight in a distant band can pull a mark far out, and the centre too.", "Densities of states are of both spins, and are converged to about 5%, except beside narrow peaks and in dips. Those at the Fermi level are averaged over about 0.1 eV, so beside a steep edge they take in its tail.", "The rest of the states lies in shells that aren't named, such as most elements' outer s, or in no orbital, as between the atoms. Most metals' empty p shells aren't projected on, so their neighbours' counts and shares take in part of that weight.", "These states are calculated without spin–orbit coupling, which would split Hf 5d and In 5p."], "caution": "The crystal's structure or ground state is in some doubt; see the notes after the results.", "values": {"filled_shells": {"Hf 5d": {"electrons_per_atom": 2.8, "centre_eV": -2.94, "lower_mark_eV": -6.6, "upper_mark_eV": -0.5}, "In 5s": {"electrons_per_atom": 1.1, "centre_eV": -5.84, "lower_mark_eV": -8.8, "upper_mark_eV": -2.4}, "In 5p": {"electrons_per_atom": 2.2, "centre_eV": -3.08, "lower_mark_eV": -7.2, "upper_mark_eV": -1.1}, "N 2p": {"electrons_per_atom": 4.0, "centre_eV": -5.87, "lower_mark_eV": -7.2, "upper_mark_eV": -4.6}}, "states_at_the_fermi_level_per_eV_per_atom": 0.34, "mean_states_per_eV_per_atom_in_ranges_from_the_fermi_level": {"−1.5 to 0 eV": 0.43, "−0.3 to 0 eV": 0.39, "0 to 0.3 eV": 0.31, "0 to 1.5 eV": 0.4}, "shares_at_the_fermi_level_percent": {"Hf 5d": 78, "In 5p": 11, "N 2p": 4, "In 5s": 1, "the rest": 7}, "states_at_the_fermi_level_per_eV_per_atom_of_its_element": {"Hf 5d": 0.53, "In 5s": 0.016, "In 5p": 0.15, "N 2p": 0.05}}, "structure": {"cell": {"a": 3.228, "c": 22.304}, "sites": [["Hf", "3a", 0, 0, 0], ["Hf", "3a", 0, 0, 0.2207], ["In", "3a", 0, 0, 0.4433], ["N", "3a", 0, 0, 0.6116]], "relaxed_in": "r²SCAN", "starting_structure": "a calculated one from the Alexandria database"}, "ground_state": {"method": "r²SCAN", "program": "our DFT code", "energy_above_hull_meV_per_atom": 15, "magnetic_order": "none"}, "notes_on_the_results": {"notes": ["Within 1.5 eV of the Fermi level the density of states, per eV and atom and averaged over about 0.1 eV, is highest (0.92) at −1.45 eV. It stays above half of that from −1.83 to −1.18 eV, which reaches beyond those 1.5 eV. Within 1.5 eV of the Fermi level it is lowest (0.24) at −0.65 eV.", "The remaining notes are on the crystal's structure and ground state.", "The crystal lies 15 meV per atom above another structure of this formula, one built by analogy with a form of Zr₂InN, in space group P6_3/mmc."]}, "run_times": {"this_property": ["Our DFT code, r²SCAN single point with density of states (4 atoms, 13×13×13 k-mesh, 24×24×24 k-mesh for the density of states): 35 s on 16 vCPUs (AMD EPYC)."]}}